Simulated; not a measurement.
{"formula": "Ga4SnSb2Te", "space_group": "I-42m", "property": "Seebeck coefficient against doping and temperature", "of": {"carriers": "holes"}, "method": {"name": "Boltzmann equation at a constant relaxation time, on HSE06's bands with spin–orbit coupling, as our own script fitted them to its levels and r²SCAN's", "program": "The DFT code and BoltzTraP2 26.3.1", "known_error": "In our tests on 16 doped crystals with gaps under 1 eV in r²SCAN, it missed 66 measured coefficients by 20 μV/K in the median, and nine in ten by under 70."}, "notes": ["BoltzTraP2 interpolated the bands from 198 k-points that symmetry leaves distinct, and misses further points near the edges by about 1 meV.", "Each mass is that of one parabolic band with as many holes and the same conductivity or Seebeck coefficient. Those are of the holes alone, and count the undoped crystal's own among them.", "The values without an axis are for grains of all orientations side by side.", "While one sign of carrier conducts, the coefficient depends on how the relaxation time changes with energy, and not on its length. The second set of values has scattering in proportion to the density of states, which in doped crystals missed measurements by more, nearly always falling short, and sometimes had the wrong sign.", "Doping only moves the Fermi level in the static crystal's bands, which is crude at 10²¹ per cm³. Phonon drag and polarons are left out, and whether the crystal can be so doped or so heated isn't calculated.", "The remaining notes are on the crystal's structure and ground state.", "The ground state's two gaps alone don't show whether spin–orbit coupling has inverted the bands.", "Without spin–orbit coupling, a narrow gap in r²SCAN+rVV10 of a compound of Sb, Te, Hg or Tl can be too wide as well as too narrow.", "With spin–orbit coupling a gap in r²SCAN+rVV10 is usually too narrow, unless the bands are inverted, so it needn't be nearer the real one than the gap without."], "caution": "Some of these results are doubtful; see the notes after them.", "structure": {"cell": {"a": 6.131, "c": 12.32}, "sites": [["Ga", "8i", 0.2408, 0.2408, 0.1265], ["Sn", "2a", 0, 0, 0], ["Sb", "4d", 0, 0.5, 0.25], ["Te", "2b", 0, 0, 0.5]], "relaxed_in": "r²SCAN+rVV10", "starting_structure": "a calculated one from the Alexandria database"}, "values": {"net_doping_per_cm3": [1e+18, 1e+19, 1e+20, 1e+21], "seebeck_coefficient_microvolt_per_K": {"300 K": [397, 208, 72, 28], "600 K": [496, 302, 137, 54], "900 K": [296, 364, 190, 79]}, "seebeck_coefficient_with_scattering_by_density_of_states_microvolt_per_K": {"300 K": [342, 157, 35, 8], "600 K": [407, 238, 77, 14], "900 K": [-242, 257, 116, 22]}, "seebeck_coefficient_by_axis_microvolt_per_K": {"a": {"300 K": [397, 207, 72, 29], "600 K": [495, 302, 136, 56], "900 K": [292, 364, 190, 80]}, "c": {"300 K": [398, 209, 74, 25], "600 K": [497, 304, 137, 52], "900 K": [305, 364, 188, 78]}}, "conductivity_over_relaxation_time_1e18_per_ohm_m_s": {"300 K": [0.089, 0.88, 7.5, 57], "600 K": [0.081, 0.8, 7.2, 56], "900 K": [0.1, 0.73, 6.9, 55]}, "conductivity_over_relaxation_time_by_axis_1e18_per_ohm_m_s": {"a": {"300 K": [0.089, 0.88, 7.4, 58], "600 K": [0.08, 0.79, 7.1, 57], "900 K": [0.1, 0.73, 6.8, 56]}, "c": {"300 K": [0.09, 0.88, 7.8, 56], "600 K": [0.082, 0.81, 7.4, 55], "900 K": [0.1, 0.75, 7.0, 54]}}, "undoped_seebeck_coefficient_microvolt_per_K": {"600 K": -376, "900 K": -268}, "undoped_seebeck_coefficient_with_scattering_by_density_of_states_microvolt_per_K": {"600 K": -513, "900 K": -342}, "undoped_seebeck_coefficient_by_axis_microvolt_per_K": {"a": {"600 K": -380, "900 K": -275}, "c": {"600 K": -367, "900 K": -256}}, "undoped_conductivity_over_relaxation_time_1e18_per_ohm_m_s": {"600 K": 0.0056, "900 K": 0.094}, "undoped_conductivity_over_relaxation_time_by_axis_1e18_per_ohm_m_s": {"a": {"600 K": 0.0056, "900 K": 0.094}, "c": {"600 K": 0.0057, "900 K": 0.093}}, "undoped_carriers_of_each_sign_per_cm3": {"600 K": 1.5e+16, "900 K": 3.4e+17}, "fermi_level_below_the_valence_band_top_eV": {"300 K": [-0.05, 0.02, 0.15, 0.5], "600 K": [-0.17, -0.04, 0.13, 0.49], "900 K": [-0.3, -0.12, 0.09, 0.47]}, "conductivity_mass_in_electron_masses": {"300 K": [0.32, 0.32, 0.37, 0.49], "600 K": [0.35, 0.35, 0.39, 0.5], "900 K": [0.38, 0.39, 0.41, 0.51]}, "seebeck_mass_in_electron_masses": {"300 K": [0.47, 0.48, 0.54, 0.92], "600 K": [0.51, 0.52, 0.58, 0.92], "900 K": [0.58, 0.58, 0.63, 0.92]}, "highest_power_factor_over_relaxation_time_1e10_W_per_m_K2_s": {"300 K": 4.4, "600 K": 17, "900 K": 35}, "doping_at_that_power_factor_per_cm3": {"300 K": 8e+20, "600 K": 1e+21, "900 K": 1e+21}, "seebeck_coefficient_at_that_power_factor_microvolt_per_K": {"300 K": 30, "600 K": 55, "900 K": 79}, "with_a_coefficient_of_at_least_100_microvolt_per_K": {"highest_power_factor_over_relaxation_time_1e10_W_per_m_K2_s": {"300 K": 4.3, "600 K": 14, "900 K": 33}, "doping_at_that_power_factor_per_cm3": {"300 K": 3e+19, "600 K": 2e+20, "900 K": 6e+20}, "seebeck_coefficient_at_that_power_factor_microvolt_per_K": {"300 K": 129, "600 K": 101, "900 K": 100}}, "gap_of_these_bands_eV": 0.63}, "ground_state": {"method": "r²SCAN+rVV10", "program": "dft", "energy_above_hull_meV_per_atom": 21, "magnetic_order": "none"}, "notes_on_the_results": {"notes": ["The bands are r²SCAN's, corrected by a fit to HSE06's own levels at 37 k-points. Near the edges the fit misses a point that is left out of it by about 7 meV, on average.", "The bands have a gap of 0.63 eV, against a gap of 0.26 eV in r²SCAN with spin–orbit coupling. HSE06 was made self-consistent on a thin k-mesh, which can widen a narrow gap by about 0.05 eV.", "Within 0.3 eV of their top, the valence bands have maxima at Γ (one valley, shared by 2 bands).", "The undoped crystal's own electrons and holes change the coefficient by 10 μV/K or more up to 10¹⁸ per cm³ at 900 K, and the second set's often at heavier doping and lower temperature too. Those values hang on the gap, and on giving electrons and holes the same relaxation time.", "The undoped values hang on the gap, and the coefficient above all on the assumption that electrons and holes have the same relaxation time. At 600 K they hold only for a perfect crystal, since a real one's defects can outnumber so few carriers. At 300 K the gap is too wide for the sums to give them.", "The highest power factor is sought among the dopings of 10¹⁷ to 10²¹ per cm³ that give the coefficient the carriers' own sign, and leave the Fermi level within 0.5 eV of the gap. At 900 K it is still rising at one of those limits. At 300, 600 and 900 K its coefficient is under 100 μV/K in size, so the carriers' own conduction of heat would leave a poor thermoelectric."]}, "run_times": {"this_property": ["r²SCAN single point, 2 runs (8 atoms): 11 s (200 k-points) and 15 s (36 k-points) on 4 vCPUs.", "r²SCAN single point with band energies, 2 runs (8 atoms, 5×5×5 k-mesh): 12 s (bands at 10 k-points) and 15 s (bands at 61 k-points) on 4 vCPUs.", "r²SCAN+SOC single point with band energies, 4 runs (8 atoms, 75 k-points): from 16 s (bands at 12 k-points) to 48 s (bands at 94 k-points) on 16 vCPUs (AMD EPYC), summing to 2.0 min.", "r²SCAN+SOC single point with band energies, 2 runs (8 atoms, 75 k-points): 30 s (bands at 4 k-points) and 36 s (bands at 5 k-points) on 4 vCPUs (AMD EPYC).", "Gaussian-process model of a hybrid's correction to the bands, 3 runs: 1 s each on 4 vCPUs (AMD EPYC), summing to 3 s.", "HSE06+SOC single point with band energies, 2 runs (8 atoms, 16 k-points, light settings): 3.1 min (bands at 14 k-points) and 3.7 min (bands at 18 k-points) on 16 vCPUs (AMD EPYC).", "BoltzTraP2, band interpolation and Boltzmann transport (8 atoms, 18 bands, 198 irreducible k-points): 10 s on 4 vCPUs (AMD EPYC).", "BoltzTraP2, band interpolation and search for valleys (8 atoms, 18 bands, 198 irreducible k-points): 9 s on 4 vCPUs (AMD EPYC).", "Together these used 2.5 vCPU-hours."]}}